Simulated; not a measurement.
{"formula": "La3RhPd", "space_group": "P-1", "property": "electric field gradients and quadrupole couplings", "method": {"name": "r²SCAN", "program": "our DFT code", "known_error": "In our tests on 74 crystals, 83 quadrupole couplings of various elements lay typically 10% from the measured ones, and within 25% four times in five, though small ones can be far off."}, "notes": ["The gradients are for atoms at rest. Vzz is the tensor's principal value of largest size. A coupling is the size of eQVzz/h, for the isotope's tabulated quadrupole moment Q (Stone, IAEA, INDC(NDS)-0833, 2021). A site's number counts its element's sites in the structure's order.", "The gradient at Pd is what is left of large parts that cancel. In our repeats of gradients over 0.3 × 10²¹ V/m² that passed our other checks, our DFT code's and VASP's sizes differed by over a quarter at 3 of 36 sites of Pd and 12 of 55 of Pt."], "caution": "Some of these results are doubtful; see the notes after them.", "values": {"sites": {"La1": {"Vzz_1e21_V_per_m2": -8.0, "asymmetry": 0.42, "Vzz_axis": "at 64° to its shortest bond (to Rh)", "isotope": "139La", "quadrupole_coupling_size_MHz": 39.9, "highest_NQR_line_MHz": 8.39}, "La2": {"Vzz_1e21_V_per_m2": 7.58, "asymmetry": 0.74, "Vzz_axis": "at 21° to its shortest bond (to Rh)", "isotope": "139La", "quadrupole_coupling_size_MHz": 37.7, "highest_NQR_line_MHz": 7.62}, "La3": {"Vzz_1e21_V_per_m2": 8.89, "asymmetry": 0.22, "Vzz_axis": "at 64° to its shortest bond (to Rh)", "isotope": "139La", "quadrupole_coupling_size_MHz": 44.3, "highest_NQR_line_MHz": 9.44}, "Rh": {"Vzz_1e21_V_per_m2": -17.6, "asymmetry": 0.58}, "Pd": {"Vzz_1e21_V_per_m2": 10.9, "asymmetry": 0.79, "isotope": "105Pd", "quadrupole_coupling_size_MHz": 174, "highest_NQR_line_MHz": 47.5}}}, "structure": {"cell": {"a": 6.243, "b": 6.786, "c": 7.818, "alpha": 77.3, "beta": 88.02, "gamma": 64.22}, "sites": [["La", "2i", 0.0839, 0.1663, 0.1427], ["La", "2i", 0.2552, 0.1766, 0.6469], ["La", "2i", 0.4486, 0.5074, 0.2333], ["Rh", "2i", 0.4009, 0.8554, 0.9519], ["Pd", "2i", 0.2254, 0.8236, 0.4731]], "relaxed_in": "r²SCAN", "starting_structure": "a calculated one from the Alexandria database"}, "ground_state": {"method": "r²SCAN", "program": "our DFT code", "energy_above_hull_meV_per_atom": 49, "magnetic_order": "none"}, "notes_on_the_results": {"notes": ["At Rh and Pd, a coarser mesh of k-points may change the gradient by up to a quarter, or by 0.04 × 10²¹ V/m² where it is small.", "The remaining notes are on the crystal's structure and ground state.", "Another structure of this formula, one from Alexandria in space group P2_1/c, lies 20 meV per atom below the crystal."]}, "run_times": {"this_property": ["Our DFT code, r²SCAN single point with electric field gradients, 2 runs (10 atoms): 39 s (630 k-points) and 57 s (1,521 k-points) on 16 vCPUs."]}}